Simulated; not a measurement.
{"formula": "Sc2Se3", "space_group": "Fddd", "property": "doping limits", "method": {"name": "r²SCAN supercells of the charged native defects, at one k-point, corrected for their size, and set against HSE06's band edges", "program": "VASP 6.6.1, with our DFT code for the band edges and the permittivity, and pydefect 0.10.1 for the correction", "known_error": "Where two crystals' limits differed by 0.75 eV or more, the one with the lower value had reached the higher measured carrier density in 26 of 26 p-type pairs, mostly against three oxides, and 36 of 47 n-type ones, and in wide gaps the limits can be too hopeful by 0.7 eV or more."}, "notes": ["The limits are from vacancies of Sc and Se; interstitial Sc and Se; the antisites Se on Sc and Sc on Se. Net charges are in brackets, with any spin. With its electrons paired, each is taken at its usual charges, or, if it has none, at growing charges of both signs, up to one that is too great for it, and beyond 4 only as far as its ions' full charges lead. Unpaired electrons are tried where one of those states has a level for them. A listed state needn't be the defect's stable one anywhere in the gap, and at a high charge may include carriers that the host traps beside it. The supercell has 60 atoms, and its images lie 10.9 Å apart. There, at one mean-value k-point, away from Γ, VASP relaxed 54 defect structures with PBEsol, and then, with r²SCAN, each defect's best at each charge that it held. A relaxation stops, often at its first step in the second functional, once it is predicted to gain under 4 meV more in the first or 8 meV in the second, and that gain is counted. One that runs out of steps may have up to 50 meV left. The size correction (after Kumagai and Oba) uses a static permittivity of 21 to 22 by axis.", "A limit is the Fermi level at which the first of these native defects costs nothing, and says nothing of whether a dopant dissolves or is shallow."], "caution": "Some of these results are doubtful; see the notes after them.", "values": {"host_band_gap_eV": 1.46, "p_type_limit_above_valence_band_eV": 0.18, "n_type_limit_below_conduction_band_eV": -0.72, "growth_for_these_limits": "the best for each doping"}, "structure": {"origin_choice": 2, "cell": {"a": 7.724, "b": 10.88, "c": 23.077}, "sites": [["Sc", "16g", 0.125, 0.125, 0.042], ["Sc", "16g", 0.125, 0.125, 0.3762], ["Se", "16e", 0.3704, 0.125, 0.125], ["Se", "32h", 0.1198, 0.3722, 0.2066]], "relaxed_in": "r²SCAN", "starting_structure": "a calculated one from the Materials Project"}, "ground_state": {"method": "r²SCAN", "program": "our DFT code", "energy_above_hull_meV_per_atom": 0, "magnetic_order": "none"}, "notes_on_the_results": {"notes": ["Aligned by the mean electrostatic potential, HSE06's valence-band top lies 0.20 eV below r²SCAN's, and its conduction-band bottom 0.27 eV above r²SCAN's, whose gap is 0.99 eV with the supercell's settings. The chemical potentials are bounded by the crystal's competing phases, calculated in our DFT code with r²SCAN at 0 K. Any lower form of its own formula is ignored.", "p-type limit: 0.18 eV, counted from the valence-band top into the gap. With the Fermi level there, interstitial Sc (3+) costs nothing. By HSE06's edges that is too near the edge to tell whether p-type doping is hindered. This is in the growth that favours p-type doping most, with chemical potentials, counted from the elements at 0 K, of −4.92 eV for Sc and 0.00 eV for Se, in equilibrium with elemental Se.", "In that growth, with the Fermi level at the valence-band top, the formation energies, in the order in which the donors would pin it, are −0.55 eV for interstitial Sc (3+), 2.40 eV for Sc on Se (5+), 0.62 eV for Se on Sc (+), 2.85 eV for Sc on Se (4+, spin 1/2), 1.47 eV for the Se vacancy (2+) and 3.71 eV for Sc on Se (3+). Interstitial Sc (3+) has 6 Se at 2.70 Å.", "n-type limit: −0.72 eV, counted from the conduction-band bottom into the gap, and so inside the band. Only with the Fermi level there would the Sc vacancy (3−) cost nothing. This is in the growth that favours n-type doping most, with chemical potentials, counted from the elements at 0 K, of −1.88 eV for Sc and −2.03 eV for Se, in equilibrium with solid Sc₃Se₄ (structure by analogy). The limit depends on how stable solid Sc₃Se₄ really is, for which only a predicted structure was used.", "In that growth, with the Fermi level at the conduction-band bottom, the formation energies, in the order in which the acceptors would pin it, are 2.15 eV for the Sc vacancy (3−), 5.46 eV for Se on Sc (3−), 5.99 eV for Se on Sc (2−, spin 1/2) and 6.35 eV for Se on Sc (−). Around the Sc vacancy (3−), its 6 nearest Se (at first 2.69 to 2.72 Å away) move about 0.05 Å outwards.", "Se on Sc (3+) and Se on Sc (2+) are left out, since each doesn't hold that charge here, and takes electrons from the valence band or from distant atoms. Sc on Se (+), the Se vacancy (2−), the Se vacancy (−), interstitial Se (2−), interstitial Se (−), Se on Sc (5−), Se on Sc (4−) and Sc on Se (−) are left out, since each doesn't hold that charge here, and gives electrons to the conduction band or to distant atoms. Whether a defect holds a charge was tested only in PBEsol or r²SCAN, so a state that is left out might be held with the Fermi level between r²SCAN's band edge and HSE06's. Both limits lie beyond r²SCAN's own band edges, so such a state could pin the Fermi level sooner. Far inside a band, a charge state that wasn't calculated can form first. So may one that the defect doesn't hold at the band's edge. Such a limit can therefore be too hopeful, by up to about 1 eV.", "The remaining notes are on the crystal's structure and ground state.", "At its size, the gap in r²SCAN is typically 20 to 40% too narrow, by our tests, and can be under half the real one."]}, "run_times": {"this_property": ["Our DFT code, r²SCAN single point (20 atoms, 25 k-points): 17 s on 4 vCPUs (Intel Xeon Platinum 8488C).", "Our DFT code, HSE06 single point (20 atoms, 32 k-points): 48 min on 32 vCPUs (AMD EPYC).", "Our DFT code, r²SCAN single point with band energies (20 atoms, 63 k-points, bands at 4 k-points): 27 s on 4 vCPUs (AMD EPYC).", "Our DFT code, r²SCAN DFPT Γ-point phonons, permittivity and Born charges with their ground state (20 atoms, 48 k-points, further k-points of its own for the field's response): 8 s on one H100 GPU.", "pydefect, finite-size charge corrections, 64 runs: 2 to 4 s each on 4 vCPUs, summing to 2.9 min.", "Its runs, timed or not, include those on the perfect crystal, and any on an element, but not those behind its hull of competing phases."]}}